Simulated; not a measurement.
{"film": "amorphous Ga–Zn oxide (Ga:Zn = 1:1)", "defect": "one added H", "method": "Plane-wave PAW DFT in VASP 6.6.1, with the potentials In_d, Ga_d_GW, Zn, O and H, at 450 eV, in a periodic amorphous cell of about 72 metal atoms, made self-consistent at the one k-point (¼, ¼, ¼). Each run begins with a rough one in PBEsol, which in a charged cell gives a BRMIX warning, as it starts from neutral atoms. Every run is a single point at a structure that r²SCAN relaxed in our DFT code, in a cell that a learned potential had quenched. A defect's structure is a minimum from a search about one site. It needn't be the lowest there, nor its charge the stable one. The cell has one defect for about 100 O, and a uniform background cancels any charge. Its O are matched to the perfect film's by the least movement, which also names any vacant site, and a distance from the defect is from the nearest of that site and its H. r²SCAN and LAK are meta-GGAs, and HSE06 is a screened hybrid. A shift is a core electron's binding energy, as XPS sees it, less its element's mean in the perfect cell. An initial-state shift has no hole, and is that of the depth of r²SCAN's 1s level, for the metals too. A shift with the hole comes from the cost in total energy of taking an electron from one atom's O 1s, In 3d, Ga 2p or Zn 2p shell and out of the cell, while the valence electrons relax, without spin, and the atoms and the other core electrons are held. That cost less the 1s level's depth is set against its mean over eight O, or two atoms of that metal, drawn at random from the perfect cell, and the difference is added to the initial-state shift. A defect's cell is aligned with the perfect one on the levels of the half of the atoms that lie furthest from the defect. The atoms described are any hydroxyl's O, the nearest metal to any H on metal and, where electrons are trapped, the nearby metal or pair of metals whose spheres gain most s electrons in r²SCAN. Beside an H, those must also match the metals that hold the electrons in our DFT code. If that leaves no O or no metal, the most changed one is added, which is that within 4 Å whose 1s level the defect moves most, up or down. In, Ga and Zn count as bonded to O within 2.65, 2.35 and 2.5 Å, and to H within 2.45, 2.2 and 2.25, and H to O within 1.3.", "film's_making": "The film is modelled by 8 cubic, periodic and stoichiometric cells of 162 atoms, with no surface and no hydrogen of their own. A learned potential cooled each from a melt, at 10 K/ps from 1,900 to 700 K, at no pressure. r²SCAN relaxed the cells to zero pressure, though a cube keeps a shear stress of about 1 GPa, and aged them: it put a vacancy (neutral, and +2) or a proton at each O, or a hydride beside each metal atom, relaxed, undid that and relaxed again, and kept any form that was over 0.04 eV lower with no O–O or metal–metal bond. A wider search can still find lower ones. A sputtered or ALD film isn't made so, and its structure may differ.", "known_errors": "An initial-state shift can have the wrong sign beside a defect: in our first 450 or so defects, r²SCAN's hole added 0.4 to 1.0 eV at a hydroxyl, and took 0.3 to 1.0 eV from a metal with trapped electrons, 0.2 ± 0.1 from a hydride's metal and 0.1 ± 0.2 from an O beside a vacancy. Beside a charged defect that was alone, with no free carriers, the shifts would be roughly 0.2 eV higher for each positive charge and lower for each negative one, which can be 100% of them, and that isn't added. The few drawn atoms leave the zero of the shifts with a hole unsure by about 0.04 eV, or 8% of a shift of 0.5 eV. In five defects' cells, a cutoff of 600 eV or four k-points moved r²SCAN's shifts by at most 0.01 eV, or 2% of their mean size. Between gases, such shifts were within about 5% of those of PySCF with all electrons, though each metal had only two or three gases. No larger cell was tried, and no second code has repeated a film.", "lab_check": "Against hydroxyls' measured O 1s shifts in eight crystalline hydroxides and oxyhydroxides, r²SCAN's were 14% (0.16 eV) off on average, mostly too small, which passes our bar of 25%. LAK's and HSE06's were 12% off. In amorphous InGaZnO₄, ZnGa₂O₄ and ZnAl₂O₄, seven separations of O 1s from a metal's line, less the same in that metal's own oxide, were 92% (0.23 eV) off in r²SCAN, which misses that bar, though the sources themselves scatter by 0.1 to 0.3 eV. The shifts of metal–metal bonds in GaSe and InSe had the right sign and were 33% too small, but are too few for a test. No shift at a vacancy or a hydride was checked.", "series": "XPS shifts: added H atoms in amorphous Ga–Zn oxide (Ga:Zn = 1:1)", "cell": {"name": "cell 4, site 148", "atoms_with_no_defect": "Ga36 Zn36 O90", "side_Å": 12.64, "film's_density_g/cm³": 5.17}, "charge": "+1", "hydrogen_is": "a hydroxyl", "atoms_within_4_Å_of_the_defect_or_described_below,_by_their_numbers_in_this_cell,_xyz_in_Å": "H 162: 0.00 0.00 0.00; O 115: -0.75 -0.46 0.43; O 148: 1.60 1.41 -0.14; Zn 56: -1.16 -1.95 -0.70; Zn 41: -2.11 0.54 -1.00; Zn 57: -0.34 0.14 2.41; O 88: -1.07 2.07 -0.81; Zn 71: 2.43 -0.06 1.13; Ga 10: 0.28 2.66 0.40; O 105: -1.43 -0.69 -2.42; O 91: -0.62 2.08 2.05; Ga 21: 2.44 0.70 -1.64; O 116: 0.47 -2.52 -1.71; O 108: 2.94 -0.81 -0.64; O 151: 1.49 -0.37 2.71; Ga 5: 0.28 -1.16 -3.04; O 114: 1.43 0.27 -3.12; Zn 67: 2.16 -2.63 -0.81; O 73: -1.48 -0.95 3.47; O 95: -3.43 0.94 1.72", "about_this_form": ["A wider search in r²SCAN has since found a lower form at this site and charge."], "atoms": [{"line": "O 1s of atom 115", "is": "a hydroxyl's O", "neighbours_(and_how_many_O_each_metal_has)": "Zn at 1.92 Å (4 O), Zn at 2.11 Å (4 O), Zn at 2.21 Å (4 O); H at 0.976 Å", "from_the_defect_Å": 0.98, "in_the_perfect_film": "Zn at 1.87 Å (4 O), Zn at 1.99 Å (4 O), Zn at 2.00 Å (4 O), Zn at 2.28 Å (5 O)", "moved_from_there_Å": 0.92, "initial-state_shift_in_r²SCAN_eV": 1.06, "of_which_the_change_from_the_perfect_film_eV": 1.31, "shift_with_the_hole_eV": {"r²SCAN": 1.61, "LAK": 1.75, "HSE06": 1.65}}, {"line": "Zn 2p of atom 41", "is": "the most changed metal within 4 Å", "neighbours": "O at 1.86, 1.90, 1.99 and 2.21 Å; nearest metal Zn at 2.68 Å", "from_the_defect_Å": 2.4, "in_the_perfect_film": "O at 1.89, 1.95, 2.00 and 2.04 Å; nearest metal Zn at 2.60 Å", "moved_from_there_Å": 0.28, "initial-state_shift_in_r²SCAN_eV": 0.26, "of_which_the_change_from_the_perfect_film_eV": 0.58, "shift_with_the_hole_eV": {"r²SCAN": 0.23, "LAK": 0.21, "HSE06": 0.24}}], "other_atoms_within_4_Å": {"columns": "the atom (and its neighbours), its distance from the defect in Å, its initial-state shift in r²SCAN, and the change in that from the perfect film, in eV", "rows": ["O 148 (Ga2Zn2) 2.14 0.01 0.00", "Zn 56 (4 O) 2.37 0.61 0.34", "Zn 57 (4 O) 2.44 -0.04 0.07", "O 88 (Ga2Zn) 2.46 -0.42 0.04", "Zn 71 (4 O) 2.68 0.18 -0.06", "Ga 10 (5 O) 2.70 0.15 0.06", "O 105 (GaZn3) 2.89 0.22 0.38", "O 91 (Ga2Zn) 2.99 0.15 0.01", "Ga 21 (4 O) 3.02 0.14 0.02", "O 116 (GaZn3) 3.08 0.21 -0.05", "O 108 (GaZn3) 3.12 0.13 0.00", "O 151 (GaZn2) 3.12 -0.12 -0.11", "Ga 5 (4 O) 3.27 0.10 0.07", "O 114 (Ga2Zn) 3.44 0.14 0.02", "Zn 67 (4 O) 3.50 -0.11 -0.02", "O 73 (GaZn2, was GaZn3) 3.89 -0.11 -0.06", "O 95 (Ga2Zn, was Ga2Zn2) 3.95 0.02 -0.18"]}, "initial-state_shifts_in_r²SCAN_of_the_cell's_89_O_other_than_a_hydroxyl's": {"mean_change_from_the_perfect_film_of_the_10_within_4_Å_eV": 0.0, "greatest_eV": {"here": 1.12, "at_the_same_sites_in_the_perfect_film": 1.13}, "number_over_+0.8_eV": {"here": 2, "at_the_same_sites_in_the_perfect_film": 2}}, "rough_addition_to_the_shifts_beside_the_defect_if_it_were_alone,_with_no_background_or_free_carriers,_as_a_point_charge_in_the_film's_calculated_static_permittivity_eV": 0.25, "mean_seconds_for_one_hole_on_16_vCPUs,_with_the_last_two_starting_from_r²SCAN's_orbitals": {"the start in PBEsol": 196, "r²SCAN": 237, "LAK": 288, "HSE06": 2346}, "run_times": ["r²SCAN ground state, with core levels and field gradients, in VASP, 2 runs (162 to 163 atoms): 352 to 433 s each on 16 vCPUs (AMD EPYC).", "single points with a core hole in r²SCAN, then LAK, then HSE06, in VASP, 2 runs (163 atoms): 2,771 to 3,370 s each on 16 vCPUs (AMD EPYC).", "LAK ground state, with core levels and field gradients, in VASP (163 atoms): 513 s on 16 vCPUs (AMD EPYC).", "HSE06 ground state, with core levels and field gradients, in VASP (163 atoms): 2,718 s on 16 vCPUs (Intel Xeon)."]}